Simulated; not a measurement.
{"formula": "Ca3(PO4)2", "space_group": "R-3m", "property": "point defect", "of": {"defect": "Li on Ca's site", "site": ["Ca", "6c", 0, 0, 0.2032]}, "method": {"name": "r²SCAN supercell at one k-point, searched from several starting structures in PBEsol, corrected for its size, and set against HSE06's band edges", "program": "VASP 6.6.1, with our DFT code for the band edges and the permittivity, and pydefect 0.10.1 for the correction", "known_error": "Twenty-four acceptors' levels were 0.26 eV from measured ones on average, and mostly too deep, and localised holes were up to 0.8 eV too deep; formation energies were 0.5 eV off for Schottky and Frenkel pairs, nearly all in halides, and a like calculation of neutral oxygen vacancies was 0.8 eV off."}, "notes": ["Charges from +1 to −1 were calculated, in a supercell of 78 atoms whose images lie 10.1 Å apart. There, at one mean-value k-point, away from Γ, VASP relaxed eleven defect structures with PBEsol, and then, with r²SCAN, the best at each charge that the defect held. A relaxation stops, often at its first step in the second functional, once it is predicted to gain under 4 meV more in the first or 8 meV in the second, and that gain is counted. One that runs out of steps may have up to 50 meV left. The size correction (after Kumagai and Oba) uses a static permittivity of 9 to 35 by axis. Of two sites it is on the one that is lowest at a charge of −1, by 0.69 eV in PBEsol. Its other charges were started only there, and on another site its levels may differ.", "The remaining notes are on the crystal's structure and ground state.", "The measured crystal that matches it was made under high pressure, and may be only metastable at normal pressure.", "A real form can lie above another if it is made at high pressure or temperature. DFT can also misrank two forms, as r²SCAN puts rutile above anatase, and hcp Co above bcc.", "The gap in r²SCAN is typically 20 to 30% too narrow, by our tests."], "caution": "Some of these results are doubtful; see the notes after them.", "values": {"host_band_gap_eV": 7.48, "stable_charges": [0, -1], "further_charges_may_be_stable": true, "transition_levels": [{"charges": "0/-1", "above_valence_band_eV": 1.31, "below_conduction_band_eV": 6.17, "kind": "hole localised at the defect"}], "formation_energy_with_fermi_level_at_valence_band_top_eV": {"0": 1.64, "-1": 2.94}, "formation_energy_with_fermi_level_in_mid_gap_eV": -0.8, "growth_for_these_energies": {"favours_the_defect": "most", "chemical_potentials_from_elements_at_0_K_eV": {"Li": -3.4, "Ca": -6.47}, "in_equilibrium_with": ["O₂ gas at 1000 K and 1 bar", "solid Ca₂P₂O₇", "solid LiCaPO₄ from the Materials Project"]}, "unpaired_electrons": {"0": 1, "-1": 0}, "capture_of_a_carrier": {"charge_before": 0, "captures": "electron", "zero_phonon_line_eV": 6.17, "relaxation_energy_eV": 1.84, "mean_phonon_energy_meV": 71, "huang_rhys_factor": null, "classical_barrier_to_nonradiative_capture_eV": 2.56, "emission_peak_if_radiative_eV": 4.34, "emission_width_at_300_K_eV": 0.91}}, "structure": {"cell": {"a": 5.245, "c": 18.638}, "sites": [["Ca", "3a", 0, 0, 0], ["Ca", "6c", 0, 0, 0.2032], ["P", "6c", 0, 0, 0.4051], ["O", "6c", 0, 0, 0.3233], ["O", "18h", 0.1602, 0.8398, 0.567]], "relaxed_in": "r²SCAN", "starting_structure": "a measured one from the Crystallography Open Database"}, "ground_state": {"method": "r²SCAN", "program": "our DFT code", "energy_above_hull_meV_per_atom": 15, "magnetic_order": "none"}, "notes_on_the_results": {"notes": ["Aligned by the mean electrostatic potential, HSE06's valence-band top lies 0.82 eV below r²SCAN's, and its conduction-band bottom 0.34 eV above r²SCAN's, whose gap is 6.32 eV with the supercell's settings. Unless it is said below, a deep level stays put while those edges move, so its depth changes by that edge's shift.", "At the level (0/−1) the hole is localised on a pair of O that were 3.00 Å apart. Its energy is taken from the orbital that it empties, in the distorted cell with that orbital filled, since r²SCAN would spread it out, and moves with the valence-band top from r²SCAN to HSE06. It isn't known whether the defect can turn positive, since no starting structure put a second hole into the first one's distortion.", "At a charge of −1, it has 5 O at 1.84 to 2.81 Å, where Ca had 10 O at 2.24 to 2.68 Å (of which 5 O are now 2.88 to 3.52 Å away), and lies 0.9 Å off the site. At a charge of 0 the defect has the localised hole. It is shared by two O, which close from 3.00 to 2.28 Å and hold 47% and 39% of its orbital.", "At a charge of 0 the defect can capture an electron from the conduction-band bottom, which frees 6.17 eV. The atoms then move, by 5.9 amu^½ Å in mass-weighted distance, and give 1.84 eV to phonons, so the emission peaks at 4.34 eV. Of that relaxation, 0.51 eV is the correction for the cell's size, mostly for the ions' polarisation beyond it. The motion and its forces are only those within the cell. By the forces that set off that motion, the phonons' mean energy is 71 meV, and so the Huang–Rhys factor is 26. That makes the band 0.85 eV wide at half its height in the cold, and 0.91 eV at 300 K. The two states' parabolas cross 2.6 eV up, which is the classical barrier to capture without light. Any error in HSE06's gap passes into these energies. Stiff modes rule the phonons' mean energy, and far softer ones the atoms' motion, so that Huang–Rhys factor can't be trusted. The electron is taken from its band's edge, though by this method it first traps itself in this crystal, by 0.55 eV, which would lower the zero-phonon line by as much. In our tests in GaN, this method's emission peaks were 0.15 to 0.9 eV too low.", "By this method a hole also traps itself in the perfect crystal, by 0.99 eV, so no more than the rest of its depth binds it to the defect.", "With the Fermi level at the valence-band top, the formation energy is 3.00 eV at a charge of +1. By these runs that charge is never stable, and in a larger cell the defect may not keep it.", "O₂ is taken as no richer than at 1000 K and 1 bar, and all else is at 0 K. With the Fermi level less than 4.54 eV below the conduction-band bottom its energy is below zero, so it would form until it had pushed the Fermi level back.", "Only the nearest neighbours are listed, so longer bonds may be left out. HSE06 often makes so wide a gap too narrow, by a few tenths of an eV or, in the widest, by over 2 eV, so levels may lie further from one edge or both than is given, and one just inside the true gap may be missed. The edges' error also passes into the formation energies of charged states, and of those with a shallow or localised carrier.", "The remaining notes are on the crystal's structure and ground state.", "The crystal lies 15 meV per atom above another structure of this formula, one from the Materials Project in space group R3."]}, "run_times": {"this_property": ["Our DFT code, r²SCAN single point (13 atoms, 108 k-points): 6 s on 4 vCPUs (Intel Xeon).", "Our DFT code, HSE06 single point with band energies (13 atoms, 36 k-points, bands at 1 k-point): 14 s on 16 vCPUs (AMD EPYC).", "Our DFT code, r²SCAN single point with band energies (13 atoms, 196 k-points, bands at 4 k-points): 7 s on 4 vCPUs (Intel Xeon).", "Our DFT code, r²SCAN DFPT Γ-point phonons, permittivity and Born charges with their ground state (13 atoms, 108 k-points, further k-points of its own for the field's response): 18 s on 16 vCPUs (AMD EPYC).", "pydefect, finite-size charge corrections, 24 runs: 2 to 3 s each on 4 vCPUs, summing to 52 s.", "Its runs, timed or not, include those on the perfect crystal, and any on an element, but not those behind its hull of competing phases."]}}